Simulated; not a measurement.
{"formula": "Cs2PdC2", "space_group": "P-3m1", "property": "lattice thermal conductivity", "of": {"temperature_K": 600}, "method": {"name": "the phonons' Boltzmann equation with three-phonon, four-phonon and isotope scattering, and wave-like tunnelling between branches, on forces from r²SCAN", "program": "The DFT code, phono3py 4.13 and FourPhonon 1.3, with our own scripts for the force constants", "known_error": "In our tests near 300 K, some in PBEsol, crystals that were too anharmonic for this method or had imaginary modes came out at 0.3 to 4 times the measured value."}, "notes": ["Wavevectors q are in the reciprocal axes of the conventional cell.", "The remaining notes are on the crystal's structure and ground state.", "In an intermetallic compound, boride, carbide or silicide of a transition metal, the gap in r²SCAN can be too wide as well as too narrow."], "caution": "Some of these results are doubtful; see the notes after them.", "values": {"conductivity_W_per_m_K": null}, "structure": {"cell": {"a": 5.678, "c": 5.279}, "sites": [["Cs", "2d", "1/3", "2/3", 0.2758], ["Pd", "1a", 0, 0, 0], ["C", "2c", 0, 0, 0.3804]], "relaxed_in": "r²SCAN", "starting_structure": "a measured one from the Crystallography Open Database"}, "ground_state": {"method": "r²SCAN", "program": "dft", "energy_above_hull_meV_per_atom": 0, "magnetic_order": "none"}, "notes_on_the_results": {"notes": ["The conductivity isn't settled, since the calculation gives its phonons a mean width of 10.7% of their frequencies, which is too wide for the method, whose limit is 8%. That width may be the method's error, since the crystal has stiff bonds, with phonons up to 1863 cm⁻¹, and where such bonds swing, as in a molecular ion, this method can overstate four-phonon scattering. Without four-phonon scattering, whose calculated rates are unsure once they are so high, the mean width would be 4.8%. The fitted force constants give no imaginary phonon.", "The solution itself came to 2.22 W/(m K), as a mean over directions. That and the figures below may be far off, and count as no values. In our tests, crystals that were too anharmonic mostly came out at 0.4 to 0.9 times their measured conductivities, but CuI at 4 times. The force constants were fitted to the forces in 114 randomly displaced supercells, with Born charges found by perturbation theory with r²SCAN.", "By direction, the solution came to 0.52 W/(m K) in the plane of a and b, and 5.63 along c.", "The heat capacity is 1.30 MJ/(m³ K). In displacements as large as classical thermal motion's, the cubic forces are 29% of the harmonic ones. The strongest bonds set that figure, which says little of a loosely held atom. Over all the modes, most of which carry little heat, the phonons' widths are on average 10.7% of their frequencies, and would be 4.8% without four-phonon scattering. Four-phonon collisions make 29% of the scattering of those that carry the heat.", "Half of the heat is carried by phonons below 99 cm⁻¹, and nine tenths below 223, in a spectrum that reaches 1863 and whose widest gap runs from 560 to 1838. Half is carried by free paths of over 6.3 nm, in modes that hold 3.2% of the heat capacity. Half is carried by phonons that are faster than 6.6 km/s, and half by those that live longer than 1.2 ps. These medians follow whichever modes still carry the heat, so more scattering can raise them. Those figures are of the mean over directions. In the worst one, half of the heat is carried by modes that hold 1.6% of the heat capacity, and the carriers' velocities have a median component that way of 1.1 km/s, and their lifetimes a median of 2.5 ps. In the best, those are 1.9%, 8.1 km/s and 1.1 ps.", "By frequency, 59% of the heat is carried below 100 cm⁻¹, and from there, in steps of 50 cm⁻¹, the shares are 16, 13, 5 and 4%, with 4% above 300. By branch, counted from the lowest at each wavevector, the first 6 carry 3, 4, 6, 12, 17 and 1%, and the other 9 together 56%.", "These are the 8 modes with the largest shares of the heat on this mesh of 2,535 wavevectors, each with its number of equivalent wavevectors, its frequency, speed and lifetime, and their joint share: branch 5 at q = (3/13, 1/13, 1/15), ×12, 53 cm⁻¹, 9.6 km/s, 1.6 ps, 1.2%; branch 4 at q = (3/13, 2/13, 1/15), ×12, 53 cm⁻¹, 9.2 km/s, 1.7 ps, 1.1%; branch 5 at q = (2/13, 2/13, 1/15), ×12, 54 cm⁻¹, 9.6 km/s, 1.5 ps, 1.1%; branch 5 at q = (6/13, 1/13, 1/15), ×12, 53 cm⁻¹, 9.0 km/s, 1.7 ps, 1.1%; branch 9 at q = (5/13, 1/13, 2/15), ×12, 99 cm⁻¹, 9.9 km/s, 1.4 ps, 1.1%; branch 5 at q = (5/13, 1/13, 1/15), ×12, 53 cm⁻¹, 8.9 km/s, 1.6 ps, 1.0%; branch 4 at q = (2/13, 3/13, 1/15), ×12, 53 cm⁻¹, 8.4 km/s, 1.8 ps, 1.0%; branch 5 at q = (1/13, 2/13, 1/15), ×12, 55 cm⁻¹, 10 km/s, 1.2 ps, 1.0%. The modes nearest Γ also stand for the longer waves that the mesh misses, so their shares, and those of the lowest frequencies, depend on the mesh. The four-phonon rates are sampled at random, so the lifetime and share of a mode that is scattered mostly that way can be far off.", "It would be 1% higher with one isotope of each element, and 3% lower by relaxation times, which treat every collision as resisting the flow. Tunnelling between modes gives 12% of it, or 0.26 W/(m K), which is left out of the shares of the heat above. In grains of 100 nm, whose walls scatter every phonon, it is 2.08 W/(m K), or 94% as much. That includes 0.26 W/(m K) of tunnelling, which was calculated again with the walls' scattering added to the modes' widths. Of the heat in those grains, tunnelling aside, half is carried below 99 cm⁻¹ and nine tenths below 235, and the lowest three branches carry 13%. With tunnelling, the conductivity within such a grain is 0.48 W/(m K) along a, 0.48 along b and 5.27 along c. Tunnelling isn't calculated again for the mean value with one isotope of each element, but is held at 0.26 W/(m K). No value is given without four-phonon scattering, since it came out over three times as high or unphysical, as can happen where a mode has almost no three-phonon decay on the mesh.", "By the fitted force constants, the lowest optical mode at Γ is 26 cm⁻¹, moving the atoms mostly along c, with 54% of its kinetic energy on Pd, 33% on Cs and 13% on C; and the lowest mode of the waves that double the cell, at M, is 20 cm⁻¹, moving the atoms mostly along c, with 80% of its kinetic energy on Pd and 19% on C. Under 40 cm⁻¹ the fit can be off by tens of cm⁻¹, and can hide a weak instability. A mode can be low because its atoms are heavy, so these shares needn't show which atom is held most loosely.", "At 600 K its phonons are strongly damped. Heat then also shifts their frequencies, which is left out, and can change the value by a third or more. The widths and the four-phonon share may be too high, and the conductivity too low, since the crystal has stiff bonds, with phonons up to 1863 cm⁻¹, and where such bonds swing, as in a molecular ion, this method can overstate four-phonon scattering.", "A separate calculation of its harmonic spectrum, by frozen waves, found no imaginary mode at its own wavevectors."]}, "run_times": {"this_property": ["Drawing of randomly displaced supercells: 1 s on 4 vCPUs (Intel Xeon).", "r²SCAN single point, 90 runs: from 11 s (20 atoms, 12 k-points) to 30 s (25 atoms, 12 k-points) on 4 vCPUs (AMD EPYC), summing to 31 min.", "r²SCAN single point, 28 runs: from 9 s (30 atoms, 12 k-points) to 28 s (30 atoms, 24 k-points) on 16 vCPUs (AMD EPYC), summing to 5.7 min.", "r²SCAN DFPT permittivity and Born charges with their ground state (5 atoms, 5×5×5 k-mesh, 392-point k-mesh for the density and further k-points of its own for the field's response): 58 s on 4 vCPUs (AMD EPYC).", "phono3py and FourPhonon, phonon Boltzmann transport with three-phonon scattering and randomly sampled four-phonon processes, after a fit of force constants to given forces (5 atoms, 2,535 three-phonon q-points): 2.4 min on 16 vCPUs (AMD EPYC).", "Together these used 4.3 vCPU-hours."]}}